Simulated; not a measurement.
{"formula": "BaOs2O8", "space_group": "C2/m", "property": "magnetic ground state among collinear orders", "method": {"name": "r²SCAN+rVV10", "program": "dft", "known_error": "On insulators without a U in our tests, it told rightly whether a magnet has a net moment or is an antiferromagnet in 124 of 135, missed measured ordered moments by 0.4 μB on average, and gave an order to 9 of 22 that really have none. Its competing phases and elements may have used any of our builds. Put on one zero, their energies agreed within 0.13 meV per atom in nine of ten, but about one magnetic run in fifty ended in another state."}, "notes": ["The moments are spins alone, and a site's is that within a sphere whose radius is about 0.4 of its atom's shortest bond.", "A label such as O2 counts that element's sites, in the structure's order.", "The values with spin–orbit coupling rest on a further run, with no atom moved and the spins started along c. All the others leave it out."], "caution": "Some of these results are doubtful; see the notes after them.", "values": {"magnetic_order": "antiferromagnetic", "kind_of_order_is_decided_in_this_method": true, "net_moment_μB_per_formula_unit": 0.0, "site_moments_μB": {"Os": [0.28, -0.28], "O2": [0.1, -0.1], "O3": [0.08, -0.08], "O1": [0.1, -0.1]}, "with_spin_orbit": {"sizes_of_spin_moments_μB": {"Os": 0.27}}, "without_it_on_the_same_k_points": {"sizes_of_spin_moments_μB": {"Os": 0.28}}, "list_of_orders": [{"order": "the ground state's order (spins opposed in none of the Os–Os pairs at 3.95 Å, all at 4.06 Å and all at 4.71 Å)", "energy_meV_per_magnetic_atom": -12.1}, {"order": "spins opposed in all of the Os–Os pairs at 3.95 Å, all at 4.06 Å and none at 4.71 Å", "energy_meV_per_magnetic_atom": -10.4}, {"order": "spins opposed in all of the Os–Os pairs at 3.95 Å, all at 4.06 Å and all at 4.71 Å", "energy_meV_per_magnetic_atom": -8.1}, {"order": "spins opposed in none of the Os–Os pairs at 3.95 Å, all at 4.06 Å and none at 4.71 Å", "energy_meV_per_magnetic_atom": -6.2}, {"order": "parallel spins", "energy_meV_per_magnetic_atom": 0}]}, "structure": {"cell": {"a": 13.538, "b": 5.701, "c": 4.635, "beta": 108.01}, "sites": [["Ba", "2a", 0, 0, 0], ["Os", "4i", 0.3479, 0, 0.4338], ["O", "4i", 0.2154, 0, 0.2447], ["O", "4i", 0.391, 0, 0.8296], ["O", "8j", 0.1044, 0.2335, 0.6477]], "relaxed_in": "r²SCAN+rVV10", "starting_structure": "a calculated one, made by putting other elements into a structure from the Materials Project or the Crystallography Open Database and relaxing it with the learned potential PET-OMat"}, "ground_state": {"method": "r²SCAN+rVV10", "program": "dft", "energy_above_hull_meV_per_atom": 56}, "notes_on_the_results": {"notes": ["By their coarse meshes of k-points, the list's energies can be several meV off.", "The crystal's relaxation began in space group P-3m1 with 11 atoms in the primitive cell, and didn't keep that symmetry.", "Spins are parallel out to 3.97 Å, and opposed in all of the Os–Os pairs at 4.07 Å and in all at 4.64 Å.", "This is the lowest state found from 26 collinear starts. The list's distances and energies, per Os, are from rougher runs with fewer k-points, on one structure close to the final one. With the two compared states relaxed and with the full k-points, this state lies 13.7 meV per Os below parallel spins. The list leaves out further states, from −5.0 up.", "The starting structure's symmetry leaves electrons in a partly filled degenerate level, so strains that split it were tried too, and led to this state. Parallel spins weren't found with the same distortion, so the small difference between the two may hold more than a coupling of the spins.", "In r²SCAN+rVV10, a gap as narrow as this crystal's is often half the real one, or less."]}}